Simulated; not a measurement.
{"formula": "Ba4Ru3O10", "space_group": "Cmce", "property": "a calculation that gave no result", "of": {"calculation": "the vibrations' shifts with pressure"}, "method": {"name": "the vibrations' shifts with pressure, for the crystal as relaxed in r²SCAN", "program": "dft"}, "notes": ["The remaining notes are on the crystal's structure and ground state.", "r²SCAN can choose the wrong magnetic order, or give one to a crystal that really has none."], "caution": "The crystal's structure or ground state is in some doubt; see the notes after the results.", "structure": {"cell": {"a": 5.78, "b": 13.27, "c": 13.106}, "sites": [["Ba", "8f", 0, 0.0352, 0.3619], ["Ba", "8f", 0, 0.2385, 0.1112], ["Ru", "4a", 0, 0, 0], ["Ru", "8f", 0, 0.124, 0.8509], ["O", "8e", 0.25, 0.3777, 0.25], ["O", "8f", 0, 0.0338, 0.1533], ["O", "8f", 0, 0.2319, 0.3535], ["O", "16g", 0.2295, 0.1115, 0.9638]], "relaxed_in": "r²SCAN", "starting_structure": "a calculated one from the Materials Project"}, "ground_state": {"method": "r²SCAN", "program": "dft", "energy_above_hull_meV_per_atom": 0, "magnetic_order": "antiferromagnetic"}, "notes_on_the_results": {"notes": ["It was stopped before it finished.", "The remaining notes are on the crystal's structure and ground state.", "Without a U, the gap in r²SCAN of a compound with moments on an open d shell can be several times too narrow.", "The ground state leaves out spin–orbit coupling, which is strong on Ru, and can change or remove the moments, and with them the order and any gap."]}, "run_times": {"this_calculation": ["r²SCAN relaxation in a fixed cell, 8 runs (34 atoms, 80 k-points, spin-polarised): from 2.1 min (3 steps) to 4.3 min (6 steps) on 16 vCPUs (AMD EPYC), summing to 24 min.", "r²SCAN finite-difference Γ-point phonons with their ground state (34 atoms, 80 k-points, spin-polarised): 2.2 h on 16 vCPUs (AMD EPYC).", "r²SCAN finite-difference Γ-point phonons with their ground state, unfinished (34 atoms, 320 k-points, spin-polarised): 12 h on 16 vCPUs (AMD EPYC).", "Together these used 234 vCPU-hours."]}}